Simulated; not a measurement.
{"material": "amorphous Tb₀.₇Hf₀.₃O₁N₀.₄₃ on 4H-SiC", "family": "amorphous insulators on GaN and silicon carbide", "design": {"channel": "4H-SiC", "host": "Tb", "guest": "Hf", "share": 0.3, "nitrogen": 0.3}, "what": "band alignment of amorphous Tb₀.₇Hf₀.₃O₁N₀.₄₃ on 4H-SiC(0001)", "method": "The line-up is the mean of 10 stacks in r²SCAN, and the insulator's edges are the median of 6 vibrating cells in dielectric-dependent PBE0. All were quenched with the learned potential PET-MAD. The channel's edges are HSE06's, with spin–orbit coupling. The code is our DFT code, but for the channel's lattice and spin–orbit shift and the permittivity, which are VASP's. The interfaces are abrupt, with no interlayer. A stack has a gap if r²SCAN gives it over 0.3 eV at its one k-point. The others are averaged in, and the barriers are unsound if they are the majority. The optical permittivity is from r²SCAN in VASP.", "check_against_measurements": {"summary": "Barriers for holes were compared with 18 photoemission values from three groups, mostly of simple oxides on GaN. A change of insulator within one group's values was 0.63 eV off, against 1.03 eV for predicting no change, but among the metal oxides alone it was hardly better than predicting no change. Barriers for electrons failed the same check (1.6 eV off, no better than no change), and oxynitrides, the interface's own dipole and the other properties are unchecked.", "properties": {"barrier for holes": {"bar": "missed, with an error in a change of 0.63 eV, where 0.5 was allowed and predicting no change gives 1.03", "least_change_taken_as_resolved": "0.65 eV"}}, "failed": {"barrier for electrons": "an error in a change of 1.63 eV, against a bar of 0.50 and 1.60 for predicting no change"}}, "known_limit": "Against 12 measured cases on GaN and SiC, ten of this method's conduction edges were within about 0.8 eV, as often high as low. MgO's was about 3 eV too low, and that of an oxide of Al and Ti 1.5 eV too high. So a change in the barrier for electrons between insulators was no better than predicting none. Where our DFT code holds a lanthanide's 4f shell in the core, it uses pslibrary's PAW files with an added f projector. That projector was set by agreement with VASP, so a repeat in VASP isn't wholly independent.", "caveats": ["The learned potential treated Tb as Y. DFT has Tb with its 4f shell in the core, so the edges leave out any 4f levels.", "By our own rule, a cell is partly crystallised if its cations' strongest Bragg peak is over half a perfect crystal's. Glassy ones have 0.15 to 0.4 of it, and some lie between.", "The hybrid's gaps of these glasses can miss those of real films by about 2 eV either way. Silica's is 9.9 eV against a measured 8.9 (Afanas'ev and Stesmans, 2000), and MgO's barriers on GaN are 2.3 eV for holes and 0.1 for electrons, against a measured 1.2 and 2.8 (Supardan and colleagues, 2019)."], "percent_of_stacks_with_a_gap": 100.0, "channel_gap_ev": 3.137, "values": {"electron_barrier_ev": 0.019, "hole_barrier_ev": 0.676, "insulator_gap_ev": 3.832, "density_g_cm3": 8.293, "optical_permittivity": 4.707}, "standard_errors_of_sampling": {"electron_barrier_ev": 0.1, "hole_barrier_ev": 0.096, "insulator_gap_ev": 0.035, "density_g_cm3": 0.029, "optical_permittivity": 0.025}, "partly_crystallised_but_counted_with_the_rest": {"stacks": "0 of 10", "cells_of_the_glass": "0 of 6"}, "definitions": "The barrier for holes is the channel's valence edge less the insulator's, and that for electrons is the insulator's conduction edge less the channel's. By our own rule, the glass's valence edge passes over one filled level for every 20 anions, which in oxides usually puts it 0.2 to 0.7 eV under the highest, and with nitrogen can put it further. Its conduction edge passes over up to as many empty levels that are spread over fewer than ten atoms.", "run_times": ["r²SCAN and HSE06 on the channel's crystal in our DFT code (8 atoms): 8 s on 16 vCPUs (Intel Xeon).", "melt, quench and vibrations of the glass with PET-MAD, 6 runs (97 atoms): 1,606 to 2,038 s each on 4 vCPUs (AMD EPYC).", "r²SCAN relaxation of the glass in our DFT code, 6 runs (97 atoms): 397 to 690 s each on 16 vCPUs (AMD EPYC, Intel Xeon).", "levels of the glass in our DFT code, once with HSE06 and twice with dielectric-dependent PBE0, 6 runs (97 atoms): 275 to 906 s each on 16 vCPUs (AMD EPYC, Intel Xeon).", "melt and quench of the insulator on the channel with PET-MAD, 10 runs (276 atoms): 806 to 1,476 s each on 16 vCPUs (AMD EPYC, Intel Xeon).", "r²SCAN relaxation of the stack in our DFT code, 10 runs (372 atoms): 258 to 613 s each on 16 vCPUs (AMD EPYC, Intel Xeon)."]}